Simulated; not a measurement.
{"formula": "Al4Sb3As", "space_group": "P-43m", "property": "pair of antisites", "of": {"defect": "As and Sb on each other's sites", "charge": 0}, "method": {"name": "r²SCAN+rVV10 supercell, relaxed in a fixed cell", "program": "dft", "known_error": "It wasn't checked against measurement; in seven tests a larger cell changed it by up to 0.34 eV, and may change it by more where the two atoms aren't neighbours or leave their sites."}, "notes": ["Two nearby atoms of unlike elements, from among Al, As and Sb, were exchanged in a supercell of 64 atoms that repeats every 12.1 Å, and all atoms were relaxed in the fixed cell.", "Only the neutral defect was calculated, though in a crystal with a gap a charged one may cost less.", "The values leave out spin–orbit coupling.", "The remaining notes are on the crystal's structure and ground state.", "Without spin–orbit coupling, a narrow gap in r²SCAN+rVV10 of a compound of Sb, Te, Hg or Tl can be too wide as well as too narrow.", "With spin–orbit coupling a gap in r²SCAN+rVV10 is usually too narrow, so it needn't be nearer the real one than the gap without."], "caution": "Some of these results are doubtful; see the notes after them.", "structure": {"cell": {"a": 6.035}, "sites": [["Al", "4e", 0.2402, 0.2402, 0.2402], ["Sb", "3c", 0, 0.5, 0.5], ["As", "1a", 0, 0, 0]], "relaxed_in": "r²SCAN+rVV10", "starting_structure": "an ordered model of a disordered alloy, made by putting other elements into a structure from the Materials Project or the Crystallography Open Database and relaxing it with the learned potential PET-OMat"}, "values": {"energy_to_exchange_two_nearby_atoms_eV": -0.13}, "ground_state": {"method": "r²SCAN+rVV10", "program": "dft", "energy_above_hull_meV_per_atom": 25, "magnetic_order": "none"}, "notes_on_the_results": {"notes": ["The cheapest pair is As–Sb (4.27 Å), whose exchange takes −0.13 eV. Since that is below zero, the crystal is lower with some atoms exchanged than in this order.", "The mean distance to the atoms that were nearest to each site goes from 2.51 to 2.67 Å with Sb on As's site (4 Al) and from 2.65 to 2.49 Å with As on Sb's site (4 Al).", "The crystal's gap in r²SCAN+rVV10 is 1.14 eV, and the swap leaves no level deep in it, and no free electrons or holes.", "A learned potential (PET-OMat) gave DFT its first guess, and found no other low minimum by pushing the atoms around this pair, leaving aside any in which it goes back. Further pairs were relaxed only with that potential, which puts Al–Sb (2.65 Å) and Al–As (2.51 Å) higher, though it can misrank them."]}, "run_times": {"this_property": ["The learned potential PET-OMat, relaxations of a supercell with an antisite pair (64 atoms, 3 defect positions): 25 s on 16 vCPUs (AMD EPYC).", "r²SCAN+rVV10 relaxation in a fixed cell, 2 runs (64 atoms, 4 k-points, 4 steps): 19 to 20 s each on 16 vCPUs (AMD EPYC).", "r²SCAN+rVV10 single point, 3 runs (64 atoms): from 23 s (4 k-points, spin-polarised) to 58 s (3×3×3 k-mesh) on 16 vCPUs (AMD EPYC), summing to 1.8 min.", "r²SCAN+rVV10 single point (8 atoms, 6×6×6 k-mesh): 9 s on 4 vCPUs (AMD EPYC).", "Together these used 46 vCPU-minutes.", "Its runs, timed or not, include those on the perfect crystal."]}}